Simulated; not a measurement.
{"formula": "NpOCl4", "space_group": "I4/m", "property": "phonon spectrum", "method": {"name": "harmonic phonons by finite displacements in r²SCAN+rVV10", "program": "The DFT code for the forces and phonopy 4.13 for the interpolation, with our own scripts for the force constants and sums", "known_error": "In our tests of r²SCAN on magnetic insulators, mostly with a U, the highest optical frequency at Γ, without any longitudinal shift, was typically 1% from the measured one and at worst 35% (17 crystals), and the entropy, which lacks the spins' part, up to 22% too low (4)."}, "notes": ["The force constants are from frozen waves at 8 distinct wavevectors, on a superlattice that is at least 8 Å across.", "Its magnetic state has less symmetry than its space group, as has any distortion that comes with it, which can split modes, and where it makes two kinds of one named point, the softer is listed.", "The LO–TO splitting is from Born charges and ε∞ found by perturbation theory with PBEsol+U, on the crystal as relaxed in PBEsol+U, with a U of 4 eV on Np, so the longitudinal modes and the highest frequency are less sure than the rest.", "The optical frequencies at Γ are without the shift of the longitudinal modes.", "The sums over the modes are given whether or not the crystal survives to each temperature, and leave out anharmonicity, thermal expansion and the spins' part.", "An instability between the calculated wavevectors could be missed, as could a weak one to a uniform strain.", "The Debye temperature is that of a Debye spectrum with the same mean frequency, and can lie far from the usual one, which rests on the sound waves.", "The dispersion's lines are in the reciprocal axes of the conventional cell, and run from Γ up to the wave that doubles the primitive cell. A point with * is interpolated, which is least sure for the lowest branches, and can make a real mode imaginary. At ζ = 0 the longitudinal modes have their shift for that direction. On a superlattice under 10 Å across, a low mode with * can be off by half or more, as one was in our test of HfVGe. The moments make some equivalent directions unlike. Each line is only one of those, and its indices don't say which.", "Wavevectors q are in the reciprocal axes of the conventional cell. After ≡ comes the shortest equivalent one.", "The vibrations are calculated without spin–orbit coupling, which can shift them with such heavy atoms.", "We haven't tested the vibrations of any compound of Np, Pu, Am or Cm against measurement.", "The remaining notes are on the crystal's structure and ground state.", "A partly filled 5f shell has several states in r²SCAN, and a calculation can end in one that is up to 0.1 eV per atom above the lowest, with another gap and another ranking of the magnetic orders.", "The ground state's moments on neptunium are the spins alone, without the orbital moments that spin–orbit coupling brings. The real moments on neptunium, and their order, may be quite different, or they may vanish.", "r²SCAN puts the filled 5f levels of neptunium too high and the empty ones too low, so the real gap may be much wider than r²SCAN's, as it was by 1.5 to 2 eV in our tests of three dioxides.", "With spin–orbit coupling a gap in r²SCAN+rVV10 is usually too narrow, so it needn't be nearer the real one than the gap without.", "r²SCAN+rVV10 can choose the wrong magnetic order, or give one to a crystal that really has none."], "caution": "Some of these results are doubtful; see the notes after them.", "values": {"has_imaginary_modes": false, "highest_frequency_cm-1": 691, "optical_frequencies_at_gamma_cm-1": [69, 101, 101, 109, 117, 117, 119, 142, 244, 244, 291, 334, 337, 337, 421], "highest_longitudinal_frequency_at_gamma_cm-1": 691, "frequencies_at_zone_boundary_cm-1": {"q = (1/2, 1/2, 0)": [19, 29, 41, 61, 89, 105, 106, 111, 124, 127, 135, 244, 245, 299, 329, 334, 362, 421], "q = (0, 0, 1) ≡ (1, 0, 0)": [39, 44, 44, 56, 95, 95, 101, 122, 122, 126, 129, 245, 245, 310, 332, 349, 349, 421], "q = (1/2, 0, 1/2)": [51, 53, 59, 63, 64, 98, 101, 123, 124, 135, 222, 222, 249, 282, 294, 336, 337, 605]}, "dispersion_cm-1": {"(ζ, 0, 0)": {"ζ = 0": [0, 0, 0, 69, 101, 101, 109, 117, 117, 119, 142, 244, 245, 291, 334, 337, 357, 421], "ζ = 1/4*": [8, 14, 21, 67, 99, 100, 108, 117, 118, 121, 140, 244, 245, 293, 334, 338, 356, 421], "ζ = 1/2*": [22, 27, 36, 63, 96, 98, 106, 117, 119, 125, 137, 244, 245, 299, 333, 342, 353, 421], "ζ = 3/4*": [36, 37, 43, 59, 95, 96, 103, 119, 121, 128, 131, 245, 245, 307, 332, 347, 350, 421], "ζ = 1": [39, 44, 44, 56, 95, 95, 101, 122, 122, 126, 129, 245, 245, 310, 332, 349, 349, 421]}, "(ζ, ζ, 0)": {"ζ = 0": [0, 0, 0, 69, 101, 101, 109, 117, 117, 119, 142, 244, 245, 291, 334, 337, 357, 421], "ζ = 1/8*": [5, 10, 16, 68, 99, 101, 109, 116, 118, 120, 141, 244, 245, 292, 334, 336, 358, 421], "ζ = 1/4*": [11, 19, 29, 66, 95, 102, 108, 114, 121, 122, 139, 244, 245, 295, 333, 334, 360, 421], "ζ = 3/8*": [17, 26, 38, 63, 91, 104, 107, 112, 124, 125, 137, 244, 245, 298, 331, 334, 362, 421], "ζ = 1/2": [19, 29, 41, 61, 89, 105, 106, 111, 124, 127, 135, 244, 245, 299, 329, 334, 362, 421]}, "(0, 0, ζ)": {"ζ = 0": [0, 0, 0, 69, 101, 101, 109, 117, 117, 120, 142, 244, 244, 291, 334, 337, 337, 691], "ζ = 1/4*": [39, 39, 68, 82, 82, 84, 105, 122, 122, 140, 175, 233, 233, 291, 315, 335, 335, 665], "ζ = 1/2*": [49, 49, 63, 68, 68, 96, 99, 124, 124, 136, 222, 222, 249, 285, 295, 336, 336, 607], "ζ = 3/4*": [43, 43, 58, 86, 86, 97, 99, 122, 122, 130, 177, 234, 234, 290, 303, 343, 343, 554], "ζ = 1": [39, 44, 44, 56, 95, 95, 101, 122, 122, 126, 129, 245, 245, 310, 332, 349, 349, 421]}}, "density_of_states": {"bin_width_cm-1": 40, "percent_of_modes": [6, 17, 19, 16, 1, 9, 4, 10, 12, 0, 0, 1, 0, 1, 1, 2, 0, 0]}, "mean_frequency_cm-1": 186, "mean_frequency_by_element_cm-1": {"Np": 144, "O": 322, "Cl": 163}, "debye_temperature_of_the_mean_frequency_K": 357, "widest_gap_cm-1": 59, "branch_groups": [{"branches": 13, "range_cm-1": [0, 249], "kinetic_energy_percent": {"Cl": 65, "Np": 19, "O": 16}}, {"branches": 4, "range_cm-1": [279, 362], "kinetic_energy_percent": {"Cl": 86, "Np": 12}}, {"branches": 1, "range_cm-1": [421, 691], "kinetic_energy_percent": {"O": 90}}], "zero_point_energy_meV_per_atom": 34.6, "vibrational_free_energy_meV_per_atom": {"50 K": 34, "100 K": 28, "200 K": 6, "298 K": -26, "600 K": -166, "1000 K": -411}, "vibrational_entropy_J_per_K_mol_atoms": {"50 K": 6.0, "100 K": 14.4, "200 K": 27.0, "298 K": 35.8, "600 K": 52.3, "1000 K": 64.9}, "isochoric_heat_capacity_J_per_K_mol_atoms": {"50 K": 8.9, "100 K": 15.3, "200 K": 20.8, "298 K": 22.8, "600 K": 24.3, "1000 K": 24.7}, "isochoric_specific_heat_at_298_K_J_per_g_K": 0.346, "mean_on_site_force_constant_N_per_m": {"Np": 487, "O": 124, "Cl": 80}, "rms_displacement_along_one_axis_at_298_K_Å": {"Np": 0.118, "O": 0.158, "Cl": 0.175}, "rms_displacement_along_one_axis_at_0_K_Å": {"Np": 0.033, "O": 0.07, "Cl": 0.068}, "rms_displacement_by_axis_at_298_K_Å": {"Np": {"c": 0.07, "perpendicular to c": 0.135}, "O": {"c": 0.084, "perpendicular to c": 0.184}, "Cl": {"c": 0.187, "perpendicular to c": 0.169}}}, "structure": {"cell": {"a": 8.758, "c": 4.047}, "sites": [["Np", "2a", 0, 0, 0], ["O", "2b", 0, 0, 0.5], ["Cl", "8h", 0.0727, 0.2708, 0]], "relaxed_in": "r²SCAN+rVV10", "starting_structure": "a calculated one, made by putting other elements into a structure from the Materials Project or the Crystallography Open Database and relaxing it with the learned potential PET-OMat"}, "ground_state": {"method": "r²SCAN+rVV10", "program": "dft", "energy_above_hull_meV_per_atom": 25, "magnetic_order": "antiferromagnetic"}, "notes_on_the_results": {"notes": ["The zone's boundary is listed only where a wave doubles the cell. The softest mode there has 64% of its kinetic energy on Np and 32% on Cl, and moves the atoms mostly perpendicular to c.", "The displacements are rough, since they rest on long waves that slide layers, chains or molecules past one another.", "The forces are those of its calculated antiferromagnetic order at 0 K.", "The remaining notes are on the crystal's structure and ground state.", "The crystal's relaxation moved far from the starting structure."]}, "run_times": {"this_property": ["r²SCAN+rVV10 single point, 97 runs (spin-polarised): from 89 s (12 atoms, 128 k-points) to 11 min (24 atoms, 64 k-points) on 16 vCPUs, summing to 8.4 h.", "PBEsol+U single point, 4 runs (12 atoms, spin-polarised): from 13 s (18 k-points, light settings) to 39 s (36 k-points) on 4 vCPUs (Intel Xeon), summing to 1.7 min.", "PBEsol+U search for the lowest filling of the orbitals, 2 runs (12 atoms, 12 k-points, spin-polarised, light settings): 16 to 19 s each on 4 vCPUs (Intel Xeon).", "PBEsol+U relaxation, 2 runs (12 atoms, spin-polarised): 45 s (128 k-points, 2 steps) and 2.9 min (36 k-points, 15 steps) on 16 vCPUs (Intel Xeon).", "PBEsol+U single point with band energies, 2 runs (12 atoms, 128 k-points, spin-polarised): 15 s (bands at 38 k-points) and 19 s (bands at 76 k-points) on 16 vCPUs (AMD EPYC).", "PBEsol+U DFPT permittivity and Born charges with their ground state (12 atoms, 75 k-points, 144-point k-mesh for the field's response in a reduced basis, 384-point k-mesh for the sum of the electric susceptibility, spin-polarised): 5.7 min on 16 vCPUs (Intel Xeon).", "phonopy, phonon spectrum and thermal properties from given force constants (6 atoms): 3 s on 4 vCPUs (AMD EPYC).", "phonopy, phonon density of states from given force constants (6 atoms): 2 s on 4 vCPUs (AMD EPYC).", "phonopy, phonon dispersion from given force constants (6 atoms): 2 s on 4 vCPUs (AMD EPYC).", "Together these used 137 vCPU-hours."]}}